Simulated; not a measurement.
{"formula": "TlPb2InCl8", "space_group": "P2/m", "property": "orbital make-up of the electronic states", "method": {"name": "r²SCAN+rVV10, with Löwdin's projections of the states", "program": "our DFT code", "known_error": "In our tests on 61 crystals, our DFT code and VASP agreed within 0.05 eV on a centre and 1 point on a share nine times in ten, but another choice of orbitals often changes a share by 10 to 60% of itself, and typically moves a centre by 0.1 eV, or by 0.3 for an early metal's d and 0.7 for a metal's p."}, "notes": ["Our DFT code projects the states on free atoms' orbitals, made orthogonal by Löwdin's method, and our own script averages over energy, so counts and shares are approximate.", "A shell's centre is the mean energy of the middle 80% of its filled states, over all its element's atoms, and its marks are the means around their 10% and 90% points. Its count includes its share of the bonds, so a formally empty shell has one too.", "Energies are from the valence-band top, and states are counted down to −17 eV. A shell may have gaps between its marks, so its centre is a mean and needn't be a level. Weight in a distant band can pull a mark far out, and the centre too.", "The shares of the highest filled and the lowest empty state are means over any states that are degenerate with them. Those within 0.3 eV can differ, since a flatter band nearby can outweigh that state.", "The rest of the states lies in shells that aren't named, such as most elements' outer s, or in no orbital, as between the atoms.", "These states are calculated without spin–orbit coupling, which would split In 5p, Pb 6p and Tl 6p.", "The remaining notes are on the crystal's structure and ground state.", "Without spin–orbit coupling, the gap in r²SCAN+rVV10 of a halide of Tl or Pb is typically about 10% too narrow.", "With spin–orbit coupling a gap in r²SCAN+rVV10 is usually too narrow, so it needn't be nearer the real one than the gap without."], "structure": {"cell": {"a": 6.384, "b": 8.732, "c": 6.544, "beta": 90.53}, "sites": [["Tl", "1a", 0, 0, 0], ["Pb", "2l", 0.5, 0.2545, 0.5], ["In", "1b", 0, 0.5, 0], ["Cl", "2m", 0.2575, 0, 0.6085], ["Cl", "2n", 0.2168, 0.5, 0.6727], ["Cl", "4o", 0.241, 0.2946, 0.1377]], "relaxed_in": "r²SCAN+rVV10", "starting_structure": "a calculated one from the Alexandria database"}, "values": {"filled_shells": {"Tl 6s": {"electrons_per_atom": 2.0, "centre_eV": -2.72, "lower_mark_eV": -4.5, "upper_mark_eV": -0.2}, "Tl 6p": {"electrons_per_atom": 0.7, "centre_eV": null, "lower_mark_eV": null, "upper_mark_eV": -1.7}, "Pb 6s": {"electrons_per_atom": 2.0, "centre_eV": -6.35, "lower_mark_eV": -7.9, "upper_mark_eV": -0.9}, "Pb 6p": {"electrons_per_atom": 1.2, "centre_eV": null, "lower_mark_eV": null, "upper_mark_eV": -2.1}, "In 5s": {"electrons_per_atom": 0.8, "centre_eV": -6.91, "lower_mark_eV": -15.0, "upper_mark_eV": -4.8}, "In 5p": {"electrons_per_atom": 1.4, "centre_eV": null, "lower_mark_eV": null, "upper_mark_eV": -2.9}, "Cl 3p": {"electrons_per_atom": 5.4, "centre_eV": -2.12, "lower_mark_eV": -4.0, "upper_mark_eV": -1.0}}, "shares_within_0.3_eV_of_the_valence_band_top_percent": {"Cl 3p": 60, "Tl 6s": 36, "Pb 6s": 2, "Pb 6p": 1, "the rest": 1}, "shares_within_0.3_eV_of_the_conduction_band_bottom_percent": {"In 5s": 35, "Pb 6p": 28, "Cl 3p": 23, "Tl 6p": 1, "the rest": 13}, "shares_of_the_highest_filled_state_percent": {"Cl 3p": 62, "Tl 6s": 35, "Pb 6s": 2, "the rest": 1}, "shares_of_the_lowest_empty_state_percent": {"In 5s": 33, "Pb 6p": 31, "Cl 3p": 20, "Tl 6p": 1, "Pb 6s": 1, "the rest": 13}}, "ground_state": {"method": "r²SCAN+rVV10", "program": "our DFT code", "energy_above_hull_meV_per_atom": 82, "magnetic_order": "none"}, "notes_on_the_results": {"notes": ["Part of Tl 6p lies far down, among the s bands, which pull its lower mark down to −14.7 eV, and can pull its centre too, which comes out at −4.93 eV, so neither is given as a value.", "Part of Pb 6p lies far down, among the s bands, which pull its lower mark down to −14.5 eV, and can pull its centre too, which comes out at −4.51 eV, so neither is given as a value.", "Part of In 5p lies far down, among the s bands, which pull its lower mark down to −14.6 eV, and can pull its centre too, which comes out at −7.85 eV, so neither is given as a value."]}, "run_times": {"this_property": ["Our DFT code, r²SCAN+rVV10 single point with density of states (12 atoms, 48 k-points, 567-point k-mesh for the density of states): 14 s on 16 vCPUs (AMD EPYC)."]}}